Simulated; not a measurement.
{"formula": "AgUCl6", "space_group": "C2/m", "property": "effective masses", "method": {"name": "r²SCAN+rVV10 without spin–orbit coupling or phonons, as the bare bands' conductivity masses, averaged over each edge's carriers at 300 K", "program": "The DFT code and BoltzTraP2 26.3.1"}, "notes": ["A carrier's mass is the harmonic mean over directions.", "The distance to the next band is the least at one k-point, among the states within 0.1 eV of the edge.", "The moments are held in their order, which a real crystal may have lost at 300 K. Another order, even of nearly the same energy, can halve or double a heavy mass.", "Values are capped at 50 mₑ. A heavier mass is only rough, and the interpolation's noise can make it far too light.", "In reality an actinide's 5f bands are much changed by spin–orbit coupling and by correlation, which are left out, so the figures for any edge that is made of them are only a rough guide.", "The remaining notes are on the crystal's structure and ground state.", "A partly filled 5f shell has several states in r²SCAN, and a calculation can end in one that is up to 0.1 eV per atom above the lowest, with another gap and another ranking of the magnetic orders. In our tests against measurement, r²SCAN bound uranium's fluorides and chlorides too strongly, by 0.06 to 0.24 eV per atom, and most at its highest valences.", "The ground state's moments on uranium are the spins alone, without the orbital moments that spin–orbit coupling brings. The real moments on uranium, and their order, may be quite different, or they may vanish.", "r²SCAN puts the filled 5f levels of uranium too high and the empty ones too low, so the real gap may be much wider than r²SCAN's, as it was by 1.5 to 2 eV in our tests of three dioxides.", "With spin–orbit coupling a gap in r²SCAN+rVV10 is usually too narrow, so it needn't be nearer the real one than the gap without.", "r²SCAN+rVV10 can choose the wrong magnetic order, or give one to a crystal that really has none."], "caution": "Some of these results are doubtful; see the notes after them.", "values": {"electron_mass_mₑ": 42, "electron_masses_by_direction_mₑ": {"along a": 23, "along b": 41, "normal to the ab plane": "over 50"}, "electron_mass_within_layers_mₑ": 43, "electron_density_of_states_mass_mₑ": 24, "effective_density_of_conduction_states_at_300_K_per_cm3": 2.9e+21, "distance_to_the_next_conduction_band_of_its_spin_eV": 0.0, "hole_mass_mₑ": 1.5, "hole_masses_by_direction_mₑ": {"at 2° from [101]": 0.59, "along b": 4.0, "along [10−1]": 28}, "hole_mass_within_layers_mₑ": 1.2, "hole_density_of_states_mass_mₑ": 3.3, "effective_density_of_valence_states_at_300_K_per_cm3": 1.5e+20, "distance_to_the_next_valence_band_of_its_spin_eV": 0.16}, "structure": {"cell": {"a": 6.505, "b": 11.003, "c": 6.414, "beta": 110.06}, "sites": [["Ag", "2a", 0, 0, 0], ["U", "2d", 0, 0.5, 0.5], ["Cl", "4i", 0.257, 0, 0.7317], ["Cl", "8j", 0.2328, 0.3332, 0.7449]], "relaxed_in": "r²SCAN+rVV10", "starting_structure": "a calculated one from the Open Quantum Materials Database"}, "ground_state": {"method": "r²SCAN+rVV10", "program": "dft", "energy_above_hull_meV_per_atom": 11, "magnetic_order": "antiferromagnetic", "kind_of_order_is_decided_in_this_method": false}, "notes_on_the_results": {"notes": ["Electrons: 23.4 mₑ along a, 40.9 along b and 240 normal to the ab plane, with a harmonic mean of 42.1. Within the layers the mass runs from 23.4 mₑ along a to 240 normal to the ab plane, with a harmonic mean of 42.8, or 31.9 with the heavier counted as 50. Their density-of-states mass, with all bands and valleys, is 23.9 mₑ. At the edge's own wavevector, the next band of its spin lies 0.07 eV higher. Among the states within 0.1 eV of the edge, that vertical distance falls to zero.", "HSE06 puts a band edge in another valley, so the masses may differ from these.", "The gap of these bands, 1.44 eV, is well under HSE06's, 2.49, so their edges may be other states than the real ones, or have other shapes.", "The magnetic cell is twice as large as the crystal's primitive cell. That folds the bands, so the next band can be the same one, brought from another wavevector.", "The remaining notes are on the crystal's structure and ground state.", "The crystal lies 11 meV per atom above another structure of this formula, one from our own calculations in space group R-3.", "The magnetic order is undecided, since the lowest states are too close to rank with confidence.", "The gap depends on the order: in r²SCAN+rVV10 and on the same k-points, another state, with a net moment of 1.0 μB per formula unit, has a gap that is 0.10 eV narrower."], "on_the_method": {"known_error": "We have no test on magnets or on bands as narrow as its electrons', whose masses depend strongly on the functional, and whose real carriers often hop as small polarons."}}, "run_times": {"this_property": ["r²SCAN+rVV10 single point with band energies, 6 runs (16 atoms, 96 k-points, spin-polarised): from 30 s (bands at 12 k-points) to 1.7 min (bands at 320 k-points) on 16 vCPUs, summing to 6.5 min.", "BoltzTraP2, band interpolation and Boltzmann transport (16 atoms, 24 bands, 570 irreducible k-points): 33 s on 4 vCPUs (AMD EPYC).", "Together these used 1.8 vCPU-hours."]}}